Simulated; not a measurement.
{"formula": "SrCr2O4", "space_group": "P2_1/m", "property": "magnetocrystalline anisotropy and orbital moments", "method": {"name": "r²SCAN with spin–orbit coupling, in the projected form, by second variation, without the spins' canting", "program": "dft", "known_error": "On insulators with first-row d³ or high-spin d⁵ ions in our tests, it missed the measured anisotropy by up to 0.35 meV per magnetic atom. On eight of those in the DFT code, second variation missed by up to 0.13 meV, which was half of that crystal's measured value, and gave the wrong sign for one with a tiny anisotropy. r²SCAN has no unique form for spins that can tilt. On 60 random magnets with small cells, in the DFT code but with older PAW data and coarser k-meshes, the spin–orbit part in its multicollinear form, which we trust less, differed from the projected form's by a median of 21%, and had the other sign for 6."}, "notes": ["The anisotropy is for 0 K, and includes the dipolar energy. We haven't tested the orbital moments against measurements.", "The remaining notes are on the crystal's structure and ground state.", "In our tests on oxides, the gap in r²SCAN with a U missed measured ones by 0.5 eV on average, and was about as often too wide as too narrow.", "r²SCAN+U can choose the wrong magnetic order, or give one to a crystal that really has none."], "values": {"anisotropy_constant_MJ_per_m3": 0.065, "anisotropy_energy_meV_per_magnetic_atom": 0.017, "easy_axis": "c", "hard_axis": "[1 0 0.15]", "direction_is_clear_of_the_known_error": false, "orbital_moments_μB": {"spins along c": {"Cr1": -0.025, "Cr2": -0.024}, "spins along b": {"Cr1": -0.022, "Cr2": -0.02}}}, "structure": {"cell": {"a": 5.809, "b": 3.977, "c": 7.446, "beta": 101.38}, "sites": [["Sr", "2e", 0.2305, 0.25, 0.4267], ["Cr", "2e", 0.348, 0.25, 0.8765], ["Cr", "2e", 0.8457, 0.25, 0.8898], ["O", "2e", 0.0414, 0.25, 0.6984], ["O", "2e", 0.1478, 0.25, 0.0731], ["O", "2e", 0.5585, 0.25, 0.6967], ["O", "2e", 0.6421, 0.25, 0.074]], "relaxed_in": "r²SCAN+U (U = 1 eV on Cr)", "starting_structure": "a calculated one from the Open Quantum Materials Database"}, "ground_state": {"method": "r²SCAN+U", "program": "dft", "energy_above_hull_meV_per_atom": 12, "magnetic_order": "antiferromagnetic"}, "notes_on_the_results": {"notes": ["In the calculated order, spins are opposed in all of the Cr1–Cr2 pairs at 2.87 Å and in all at 2.94 Å. An element's sites are numbered as they come in the structure. The real crystal's pattern can be another.", "Spin–orbit coupling is added to the collinear state by second variation. In r²SCAN the spin moments within atomic spheres are Cr1 ±2.40, Cr2 ±2.35 μB. This calculation leaves out the U, so its moments and gap differ from the ground state's. Without spin–orbit coupling, and on a rough k-mesh, the gap is about 2.1 eV.", "The easiest direction comes out as c. Spins along b cost 0.0172 meV per magnetic atom more, and along [1 0 0.15], the hardest, 0.0882. The barrier between the first two is K = 0.065 MJ/m³. K is less than semilocal functionals usually miss by in an insulator, so which direction is easier isn't settled.", "In meV per magnetic atom, the energy along b less that along c is made of +0.0208 from spin–orbit coupling in second variation and −0.0036 from the dipolar fields between the atoms (without a sample's shape). Half the change in each element's spin–orbit energy is Sr +0.0006, Cr +0.0213, O −0.0009. That splits what two elements cause together equally between them, and would add up to the first part if second order were exact.", "Orbital moments are means over a site's atoms, projected on orthogonalised (Löwdin) atomic orbitals, in second variation, and positive where parallel to the atom's spin.", "The dipolar part is summed over the spin density of the run without spin–orbit coupling. It leaves out each atom's field on itself, taking an atom to be all the points that lie nearest to it. With touching spheres as the atoms, it would be −0.0041 meV per magnetic atom, in place of −0.0036.", "In its projected form, r²SCAN sees the spin density only along the direction that is being tested, so a tilt of the spins away from that direction has no exchange field. Symmetry lets the spins cant when they lie along some of these directions. The projected form leaves out the energy of that canting, which can exceed the whole anisotropy, and reverse its sign. Second variation in the multicollinear form, which includes canting but can also give an ion a false anisotropy, above all one of spin ½, would make the whole energy along b less that along c −0.0006 meV per magnetic atom, in place of +0.0172, and b the easiest direction.", "The finest k-mesh has 512 points, with a smearing of 0.05 eV. The directions are compared by their free energies at that smearing. The PAW data and the cutoff, of 594 eV, are the defaults of the DFT code.", "The remaining notes are on the crystal's structure and ground state.", "The crystal lies 12 meV per atom above another structure of this formula, a measured one (COD 2002205) in space group Pmmn."]}, "run_times": {"this_property": ["r²SCAN single point (14 atoms, 64 k-points, spin-polarised): 54 s on 4 vCPUs (Intel Xeon).", "NumPy and SciPy, dipolar sum over the spin density: 17 s on 4 vCPUs (Intel Xeon).", "r²SCAN single point with force-theorem magnetic anisotropy, continued from the converged state, 3 runs (14 atoms, 64 k-points, spin-polarised): from 2.2 min to 8.9 min (512-point k-mesh for the non-self-consistent bands) on 4 vCPUs (Intel Xeon), summing to 19 min.", "Together these used 83 vCPU-minutes."]}}